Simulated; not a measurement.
{"formula": "Na3ScSb2S6", "space_group": "C2/m", "property": "spin–orbit splittings at the band edges", "method": {"name": "r²SCAN with spin–orbit coupling", "program": "dft", "known_error": "In our tests on 11 semiconductors with no atom heavier than tellurium, r²SCAN's split-off energies were typically 5% under the measured ones (in Carrier and Wei, arXiv:cond-mat/0403409), while its gaps are usually too narrow, and its spin splittings have had only one test against measurement (Sakano et al., arXiv:1205.3005)."}, "notes": ["The bands, and so the gap, were made self-consistent with spin–orbit coupling, with no atom moved.", "The crystal has an inversion, which with time reversal keeps every level twofold, so no band's spins are split.", "Coordinates of k are in the reciprocal axes of the conventional cell.", "The remaining notes are on the crystal's structure and ground state.", "The gap in r²SCAN is typically 20 to 30% too narrow, by our tests."], "structure": {"cell": {"a": 6.78, "b": 11.752, "c": 6.981, "beta": 108.95}, "sites": [["Na", "2a", 0, 0, 0], ["Na", "4g", 0, 0.3286, 0], ["Sc", "2d", 0, 0.5, 0.5], ["Sb", "4h", 0, 0.1659, 0.5], ["S", "4i", 0.256, 0, 0.7251], ["S", "8j", 0.2348, 0.3406, 0.7252]], "relaxed_in": "r²SCAN", "starting_structure": "a calculated one from the Alexandria database"}, "values": {"r²SCAN_gap_without_the_coupling_eV": 1.71, "r²SCAN_gap_with_the_coupling_eV": 1.64, "valence_top_at": "zone-boundary point k = (0, 1, 0)", "conduction_bottom_at": "near k = (0, 0, 0.17)", "valence_spin_splitting_meV": 0, "valence_spin_splitting_coefficient_α_eV_Å": 0, "conduction_spin_splitting_meV": 0, "conduction_spin_splitting_coefficient_α_eV_Å": 0}, "ground_state": {"method": "r²SCAN", "program": "dft", "energy_above_hull_meV_per_atom": 41, "magnetic_order": "none"}, "notes_on_the_results": {"notes": ["Without the coupling, neither edge is a threefold level that lies clear of the other bands, so no split-off energy is given."]}, "run_times": {"this_property": ["r²SCAN+SOC single point with band energies (12 atoms, 36 k-points, with a search for the band edges over many further k-points): 9 s on 16 vCPUs (AMD EPYC)."]}}